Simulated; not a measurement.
{"formula": "CuIn2", "space_group": "Fddd", "property": "electric field gradients and quadrupole couplings", "method": {"name": "r²SCAN", "program": "dft", "known_error": "In our tests on 74 crystals, 83 quadrupole couplings of various elements lay typically 10% from the measured ones, and within 25% four times in five, though small ones can be far off."}, "notes": ["The gradients are for atoms at rest. Vzz is the tensor's principal value of largest size. A coupling is the size of eQVzz/h, for the isotope's tabulated quadrupole moment Q (Stone, IAEA, INDC(NDS)-0833, 2021). A site's number counts its element's sites in the structure's order.", "Spin–orbit coupling is left out, which can move the gradients at and beside In. In our tests it moved some heavy elements' by next to nothing, and Bi's in Bi₂Se₃ by over half."], "caution": "Some of these results are doubtful; see the notes after them.", "values": {"sites": {"Cu": {"Vzz_1e21_V_per_m2": 0.93, "asymmetry": 0.48, "Vzz_axis": "at 74° to its shortest bond (to In)", "isotope": "63Cu", "quadrupole_coupling_size_MHz": 4.97, "highest_NQR_line_MHz": 2.58}, "In1": {"Vzz_1e21_V_per_m2": -11.8, "asymmetry": 0.64, "isotope": "115In", "quadrupole_coupling_size_MHz": 221, "highest_NQR_line_MHz": 35.6}, "In2": {"Vzz_1e21_V_per_m2": -2.66, "asymmetry": 0.34, "isotope": "115In", "quadrupole_coupling_size_MHz": 49.6, "highest_NQR_line_MHz": 8.18}}}, "structure": {"origin_choice": 2, "cell": {"a": 5.499, "b": 9.778, "c": 17.595}, "sites": [["Cu", "16g", 0.125, 0.125, 0.2522], ["In", "16f", 0.125, 0.2882, 0.125], ["In", "16g", 0.125, 0.125, 0.5399]], "relaxed_in": "r²SCAN", "starting_structure": "a calculated one from the Open Quantum Materials Database"}, "ground_state": {"method": "r²SCAN", "program": "dft", "energy_above_hull_meV_per_atom": 62, "magnetic_order": "none"}, "notes_on_the_results": {"notes": ["At Cu, a coarser mesh of k-points changes the gradient by 12%.", "By Löwdin's projections, Cu's d orbitals hold 9.74 electrons, and dxy + dx²−y² − (dxz + dyz)/2 − dz² is 0.00, with z along the axis of Vzz. These counts move charge from anions to cations, so they compare only between sites with like neighbours, and to about 0.03 electron. A positive imbalance makes Vzz more positive, but uneven p orbitals, which aren't counted, often outweigh it.", "At In1 and In2, a coarser mesh of k-points may change the gradient by up to a quarter, or by 0.04 × 10²¹ V/m² where it is small.", "The remaining notes are on the crystal's structure and ground state.", "The crystal lies 62 meV per atom above another structure of this formula, one built by analogy with a form of AuIn₂, in space group Fm-3m."]}, "run_times": {"this_property": ["r²SCAN single point with electric field gradients, 2 runs (12 atoms): 5 s (384 k-points) and 21 s (768 k-points) on 16 vCPUs.", "r²SCAN single point (12 atoms, 384 k-points): 28 s on 16 vCPUs (Intel Xeon).", "Together these used 14 vCPU-minutes."]}}